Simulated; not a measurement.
{"conductor": "Al (fcc)", "boundary": "Σ9 (221)[1-10] symmetric tilt boundary", "disorientation_deg": 38.9, "guest": "Cu", "series": ["The resistance that guests add to the Σ9 (221)[1-10] symmetric tilt boundary of Al (fcc)", "The resistance that Cu adds to conductors' grain boundaries"], "method": "Landauer transmission at zero bias between two semi-infinite perfect crystals, from plane-wave PAW DFT in our DFT code, in r²SCAN, PBEsol and LAK (the meta-GGA of Lebeda, Aschebrock and Kümmel), all on one structure. The junction's potential comes from a slab of 77 atoms, with about 15 Å or more of each crystal, k-points that span 38 Å or more, a Gaussian smearing of 0.1 eV and no search for lower electronic states. Each crystal's potential comes from a bulk run of its own. The plane waves fade out smoothly around 450 eV in r²SCAN, 360 eV in PBEsol and 570 eV in LAK. The conductance per area, G, is averaged over the electrons' energies at 300 K, with the atoms at rest, and is summed over 1,470 inequivalent k-points in r²SCAN, which the program refined. With G₁ and G₂ the perfect crystals' ballistic conductances, the specific resistance is 1/G − (1/G₁ + 1/G₂)/2, a formula that takes the arriving electrons' directions to be randomised. 1 fΩ m² is 10⁻¹⁵ Ω m². Those sizes and methods are of the cell with 4.18 guests per nm². The clean boundary has the same cutoffs, in its own repeat.", "structure_found_by": "The clean boundary is flat, ordered and at 0 K. 1,382 trials on interatomic potentials, ranked by the learned potential PET-MAD, proposed its forms. r²SCAN relaxed the best in a periodic bicrystal, whose boundaries are about 14 Å apart, and this is the lowest that ended soundly, or the simplest that ties with it. It was then set between two perfect crystals at r²SCAN's lattice, which were held at the offset of that bicrystal's grains, and r²SCAN relaxed the 20 Å between them again, in a slab with about 7 Å or more of each. At 1.04 guests per nm², a learned potential proposed the guest's sites, r²SCAN relaxed 6 of them, and the lowest sound one was taken. Each denser cell starts from that site in a smaller repeat, with no new search, so it needn't be the lowest form at its coverage, and whether it would form wasn't calculated. Every cell was relaxed as a bicrystal with guests at one of its two boundaries, whose grains could part and slide, and then between perfect crystals as the clean one was. The guests are an ordered array, and not a random one. The dilute guest had no moment over 0.1 μB, so no cell has spin.", "tests": "On 15 ordered grain boundaries in 11 conductors, 25 Å of each crystal in the slab changed the resistance by at most 0.5%. Relaxing a region about 10 Å thicker around each of those boundaries changed its resistance by at most 2%. As a second code, SIESTA with TBtrans repeated 200 of our smaller ordered boundaries in PBEsol, on the same structures and by the same formula. Of those, 95 had a guest, and 183 were drawn at random. It gave no result on 2 more. Our DFT code's whole resistance differed from SIESTA's by a median 1.3%, and by at most 20%. In seven null tests, in which the guest was the host's own atom in a shaken supercell, the resistance came within 1.5% of the clean boundary's, and our margin for a real change is twice that. Without the refined run, what the guests add in the main method moved by a median 0.2% of the clean boundary's resistance, and by at most 3%, in 51 cells of 19 cases. A null test at copper's coherent twin was then 3.6% off, so without that run the margin is 7% at a boundary that reflects under a tenth.", "lab_check": "We found no usable measurement of what a known amount of an impurity adds to a boundary's resistance. On elemental metals' clean boundaries this method missed its lab check, as in earlier studies, since real polycrystals resisted up to several times as much.", "the_dilute_site": {"about": "In r²SCAN, PBEsol and RPBE, on r²SCAN's structures, scaled to each method's lattice, at a fixed length and at 0 K. A negative energy favours the boundary over the guest's lowest site in the bulk. In 20 tests, twice the area moved such an energy by about 0.04 eV on average (3 to 6% of the mean size), and by 0.2 eV at most. The lab check above isn't of these energies.", "sort": "an added atom", "distance_from_the_boundary's_plane_A": 0.52, "segregation_energy_eV": {"r²SCAN": -0.36, "PBEsol": -0.4, "RPBE": -0.28}}, "by_coverage": [{"guests_per_nm2": 1.04, "guests'_spacing_along_their_rows_and_between_those_A": [10.2, 9.4], "doubts": ["Some of these results are doubtful; see the notes after them."], "results": {"r²SCAN": {"specific_resistance_fOhm_m2": 0.402, "conductance_per_fOhm_m2": 0.8882, "perfect_crystal's_ballistic_conductance_per_fOhm_m2": 1.38, "percent_of_channels_reflected": 35.7, "program's_estimate_of_the_k_sum's_error_in_the_conductance_percent": 0.8}, "PBEsol": {"specific_resistance_fOhm_m2": 0.358, "conductance_per_fOhm_m2": 0.9592, "perfect_crystal's_ballistic_conductance_per_fOhm_m2": 1.46, "percent_of_channels_reflected": 34.3, "program's_estimate_of_the_k_sum's_error_in_the_conductance_percent": 0.8}, "LAK": {"specific_resistance_fOhm_m2": 0.41, "conductance_per_fOhm_m2": 0.8699, "perfect_crystal's_ballistic_conductance_per_fOhm_m2": 1.35, "percent_of_channels_reflected": 35.7, "program's_estimate_of_the_k_sum's_error_in_the_conductance_percent": 0.7}}, "clean_boundary's_specific_resistance_fOhm_m2": {"r²SCAN": 0.387, "PBEsol": 0.346, "LAK": 0.394}, "added_resistance_fOhm_m2": {"r²SCAN": 0.015, "PBEsol": 0.012, "LAK": 0.016}, "added_as_percent_of_the_clean": {"r²SCAN": 4, "PBEsol": 4, "LAK": 4}, "agreement": "All 3 methods with a value have it raise the resistance, by 4%.", "in_r²SCAN": {"guest's_neighbours_within_1.25_times_its_shortest_bonds_A": {"Al": [2.37, 2.42, 2.42, 2.48, 2.54, 2.54, 2.55, 2.55]}, "widening_over_the_clean_boundary_A": 0.09, "grains'_slide_from_the_start_A": 0.06, "largest_change_in_a_distance_under_3.5_A_from_the_start_A": 0.06, "guest's_Bader_charge_e": "left out, as the program doubted its basins"}, "notes_on_the_results": {"doubts": ["In r²SCAN and PBEsol and LAK this cell or the clean one lacks the second, refined self-consistent run, so their difference is less sure."]}}, {"guests_per_nm2": 4.18, "guests'_spacing_along_their_rows_and_between_those_A": [2.8, 8.5], "doubts": ["Some of these results are doubtful; see the notes after them."], "results": {"r²SCAN": {"specific_resistance_fOhm_m2": 0.414, "conductance_per_fOhm_m2": 0.8782, "perfect_crystal's_ballistic_conductance_per_fOhm_m2": 1.38, "percent_of_channels_reflected": 36.4, "program's_estimate_of_the_k_sum's_error_in_the_conductance_percent": 0.6}, "PBEsol": {"specific_resistance_fOhm_m2": 0.375, "conductance_per_fOhm_m2": 0.9437, "perfect_crystal's_ballistic_conductance_per_fOhm_m2": 1.46, "percent_of_channels_reflected": 35.4, "program's_estimate_of_the_k_sum's_error_in_the_conductance_percent": 0.6}, "LAK": {"specific_resistance_fOhm_m2": 0.424, "conductance_per_fOhm_m2": 0.8594, "perfect_crystal's_ballistic_conductance_per_fOhm_m2": 1.35, "percent_of_channels_reflected": 36.4, "program's_estimate_of_the_k_sum's_error_in_the_conductance_percent": 0.6}}, "clean_boundary's_specific_resistance_fOhm_m2": {"r²SCAN": 0.387, "PBEsol": 0.346, "LAK": 0.394}, "added_resistance_fOhm_m2": {"r²SCAN": 0.027, "PBEsol": 0.029, "LAK": 0.03}, "added_as_percent_of_the_clean": {"r²SCAN": 7, "PBEsol": 8, "LAK": 8}, "agreement": "All 3 methods with a value have it raise the resistance, by 7% to 8%.", "in_r²SCAN": {"guest's_neighbours_within_1.25_times_its_shortest_bonds_A": {"Al": [2.44, 2.48, 2.48, 2.55, 2.55, 2.56, 2.59, 2.59], "Cu": [2.82, 2.82]}, "widening_over_the_clean_boundary_A": 0.3, "grains'_slide_from_the_start_A": 0.37, "largest_change_in_a_distance_under_3.5_A_from_the_start_A": 0.19, "guest's_Bader_charge_e": "left out, as the program doubted its basins"}, "notes_on_the_results": {"doubts": ["From its start at the searched site the grains slid by 0.4 Å, and neighbours' distances changed by up to 0.2 Å. So the boundary has changed its form, and the added resistance includes that.", "In r²SCAN and PBEsol and LAK this cell or the clean one lacks the second, refined self-consistent run, so their difference is less sure."]}}], "the_boundary": {"about": "In r²SCAN, for the clean boundary in the periodic bicrystal. A bond joins atoms within 3.41 Å. An atom is disturbed if its neighbours lie, as a root mean square, over a tenth of the shortest bond from their places in either grain.", "lattice_constants_A": [3.995, 3.995, 3.995], "energy_J_m2": 0.585, "excess_volume_A3_per_A2": 0.42, "repeat's_area_A2": 23.9, "the_boundary's_plane_is": "a glide plane", "disturbed_atoms_per_nm2": 33.4, "net_bonds_missing_per_nm2": 25.1, "shortest_distances_A": {"bicrystal": {"Al–Al": 2.68}, "bulk": {"Al–Al": 2.82}}}, "structure_at_4.18_guests_per_nm2": {"guest's_place_among_the_atoms_between_counted_from_0": 15, "repeat_in_the_plane_A": [[2.8246, 0.0, 0.0], [0.0, 8.4739, 0.0]], "lower_crystal": {"fills_the_heights_below_A": 3.504, "vectors_A": [[-2.8246, 0.0, 0.0], [0.0, -8.4739, 0.0], [1.4123, 2.3539, 0.6658]], "atoms_A": [["Al", -0.003, 1.102, 6.5]]}, "atoms_between_A": [["Al", -0.003, 0.17, 3.846], ["Al", 1.409, 2.53, 4.495], ["Al", -0.003, 4.882, 5.162], ["Al", 1.409, 7.242, 5.823], ["Al", -0.003, 1.148, 6.483], ["Al", 1.409, 3.5, 7.163], ["Al", -0.003, 5.844, 7.833], ["Al", 1.409, 8.213, 8.432], ["Al", -0.003, 2.131, 9.16], ["Al", 1.409, 4.473, 9.871], ["Al", -0.003, 6.849, 10.471], ["Al", 1.409, 0.686, 11.047], ["Al", -0.003, 3.131, 11.925], ["Al", 1.409, 5.54, 12.504], ["Al", -0.003, 7.848, 13.246], ["Cu", 1.409, 1.541, 13.338], ["Al", 1.409, 3.791, 14.551], ["Al", -0.003, 1.412, 15.374], ["Al", 1.409, 7.436, 15.734], ["Al", -0.003, 5.153, 16.51], ["Al", 1.409, 2.853, 17.292], ["Al", -0.003, 0.443, 17.878], ["Al", 1.409, 6.611, 18.516], ["Al", -0.003, 4.276, 19.219], ["Al", 1.409, 1.895, 19.887], ["Al", -0.003, 8.02, 20.545], ["Al", 1.409, 5.684, 21.208], ["Al", -0.003, 3.323, 21.867], ["Al", 1.409, 0.968, 22.542], ["Al", -0.003, 7.098, 23.2], ["Al", 1.409, 4.752, 23.846]], "upper_crystal": {"fills_the_heights_above_A": 24.189, "vectors_A": [[2.8246, 0.0, 0.0], [0.0, 8.4739, 0.0], [-1.4123, -2.3539, 0.6658]], "atoms_A": [["Al", -0.003, 8.062, 20.527]]}}, "run_times": ["r²SCAN relaxation between two leads, in our DFT code (52 atoms): 6 s on one H200.", "r²SCAN relaxation of a bicrystal and its third vector, in our DFT code, 2 runs (160 to 161 atoms): 48 to 81 s each on 32 vCPUs (AMD EPYC 9755).", "r²SCAN relaxation between two leads, in our DFT code, 2 runs (53 to 209 atoms): 32 to 78 s each on 32 vCPUs (AMD EPYC, AMD EPYC 9755).", "r²SCAN transmission in our DFT code (305 atoms): 287 s on one H100.", "PBEsol transmission in our DFT code (305 atoms): 232 s on one H100.", "LAK transmission in our DFT code (305 atoms): 391 s on one H100.", "r²SCAN transmission in our DFT code, 2 runs (76 to 77 atoms): 746 to 1,007 s each on 32 vCPUs (Intel Xeon).", "PBEsol transmission in our DFT code, 2 runs (76 to 77 atoms): 267 to 481 s each on 32 vCPUs (AMD EPYC 9755, Intel Xeon).", "LAK transmission in our DFT code, 2 runs (76 to 77 atoms): 541 to 1,103 s each on 32 vCPUs (AMD EPYC 9755, Intel Xeon).", "r²SCAN relaxation of a bicrystal and its third vector, in our DFT code, 2 runs (40 to 41 atoms): 15 to 42 s each on 16 vCPUs (AMD EPYC 9755, Intel Xeon 6975P-C)."]}